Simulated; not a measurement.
{"formula": "NaBr", "space_group": "Fm-3m", "property": "relaxed structure and ground state", "method": {"name": "RPBE", "program": "dft", "in_general": "The crystal is relaxed with density functional theory in a plane-wave PAW code, using RPBE, a GGA functional, with spin. DFT starts from a learned potential's guess (PET-MAD or PET-OMat) where that lies near the starting structure, and from the starting structure too where the guess goes far. A few collinear magnetic orders are tried wherever a moment survives, and the relaxation keeps the starting symmetry unless such an order lowers it. All this is at 0 K, for perfectly ordered crystals, without zero-point energy, spin–orbit coupling, a Hubbard U or long-range dispersion forces."}, "values": {"volume_Å3_per_atom": 29.67, "density_g_per_cm3": 2.88, "formation_energy_eV_per_atom": -1.566, "band_gap_eV": 4.16, "least_direct_gap_eV": 4.16, "magnetic_order": "none"}, "structure": {"cell": {"a": 6.192}, "sites": [["Na", "4a", 0, 0, 0], ["Br", "4b", 0.5, 0.5, 0.5]], "relaxed_in": "RPBE", "starting_structure": "a measured one from the Crystallography Open Database", "before_relaxation": {"space_group": "Fm-3m", "cell": {"a": 5.974}, "sites": [["Na", "4a", 0, 0, 0], ["Br", "4b", 0.5, 0.5, 0.5]]}}, "measured": ["Measured at 305 K: a = 5.974 Å (Deshpande, Acta Crystallographica, 1961; COD 9007464). The relaxed volume is 11.3% larger."], "notes_on_the_results": {"notes": ["Relaxed NaBr: space group Fm-3m, 2 atoms in the primitive cell, 29.67 Å³ per atom, 2.88 g/cm³", "Neighbours: Na has 6 Br at 3.10 Å [NaBr₆ octahedron]. Br has 6 Na at 3.10 Å.", "Formation energy: −1.566 eV per atom, from bcc Na (space group Im-3m) and solid Br₂ (space group Cmce).", "Magnetism: no moments survive from a start with parallel spins.", "Band gap (RPBE): 4.16 eV, direct, at Γ."]}, "run_times": {"this_calculation": ["RPBE single point, 2 runs (2 atoms): 1 s (6×6×6 k-mesh, spin-polarised) and 2 s (9×9×9 k-mesh) on 4 vCPUs (Intel Xeon).", "RPBE relaxation (2 atoms, 6×6×6 k-mesh, 5 steps): 2 s on 4 vCPUs (Intel Xeon).", "RPBE single point with band energies, 2 runs (2 atoms, 6×6×6 k-mesh): 1 s (bands at 45 k-points) and 1 s (bands at 2 k-points) on 4 vCPUs (Intel Xeon).", "Together these used 28 vCPU-seconds."]}}